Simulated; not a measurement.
{"formula": "Ti3TeS8", "space_group": "R-3m", "property": "Bader charges", "method": {"name": "r²SCAN+rVV10, with Bader's analysis of the density", "program": "our DFT code", "known_error": "In our tests on over 100 crystals, our DFT code's and VASP's mean charges of an element differed by 0.01 e in the median, and by about 0.3 e at most, in perchlorates, where our DFT code's match a calculation with all the electrons."}, "notes": ["Sites are numbered by element in the order of the structure's list, and are given only where an element's atoms differ by 0.05 e or more.", "A Bader charge is not an oxidation state: in a salt it's usually smaller, and in an alloy it also counts how the atoms share the space.", "Our own script averages the atoms' charges, and gives any maximum of the density on a bond between two like atoms of a non-metal or metalloid to those atoms.", "The values leave out spin–orbit coupling.", "The remaining notes are on the crystal's structure and ground state.", "Without spin–orbit coupling, a narrow gap in r²SCAN+rVV10 of a compound of Sb, Te, Hg or Tl can be too wide as well as too narrow."], "structure": {"cell": {"a": 7.069, "c": 17.687}, "sites": [["Ti", "9d", 0.5, 0, 0.5], ["Te", "3b", 0, 0, 0.5], ["S", "6c", 0, 0, 0.2442], ["S", "18h", 0.1582, 0.8418, 0.0871]], "relaxed_in": "r²SCAN+rVV10", "starting_structure": "a calculated one from the Alexandria database"}, "values": {"mean_charges_e": {"Ti": 1.87, "Te": 1.39, "S": -0.87}, "charges_of_unlike_sites_e": {"S1": -0.97, "S2": -0.84}, "mean_basin_volumes_Å3": {"Ti": 8.9, "Te": 17.1, "S": 26.4}}, "ground_state": {"method": "r²SCAN+rVV10", "program": "our DFT code", "energy_above_hull_meV_per_atom": 60, "magnetic_order": "none"}, "notes_on_the_results": {"notes": ["The remaining notes are on the crystal's structure and ground state.", "The crystal's relaxation began in space group C2/m with 12 atoms in the primitive cell, and ended within 0.03 Å of the higher symmetry of space group R-3m."]}, "run_times": {"this_property": ["Our DFT code, r²SCAN+rVV10 single point with Bader charges (12 atoms, 144 k-points): 10 s on 16 vCPUs (AMD EPYC)."]}}